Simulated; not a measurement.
{"formula": "MgZn2WO6", "space_group": "R3", "property": "spontaneous polarisation and its reversal", "method": {"name": "r²SCAN, by the Berry phase along a path from a relaxed non-polar structure, at 0 K", "program": "The DFT code, with our own scripts for that structure, the path, the branch and the barrier", "known_error": "In our tests on 22 ferroelectric phases, the polarisation at 0 K was typically 28% from the one measured at finite temperature and usually too high, by half or more in all five with barriers under 5 meV per atom. At worst it was 6.6 times the measured one in SrBi₂Ta₂O₉ and 3.5 times in Sn₂P₂S₆, or 1.9 and 2.3 times other published values, which we took up only after seeing those misses. No measurement tests the barrier or the field."}, "notes": ["The polarisation is the change from the reference, a non-polar structure halfway to the reversed crystal, on the one branch that the Berry phase follows over 6 points of a path from there to the crystal, which are interpolated and not relaxed. It is the charge that this route carries, and one that moves other atoms, or turns whole molecules, can give another size or the opposite sign.", "The reference was relaxed with its symmetry held, and is given with its own axes, origin and order of sites.", "The shifts of the crystal's sites run from the reference to the crystal, and are measured from the mean of the O atoms.", "The reference is the top of the path. Another route could be easier.", "The ideal field comes from the path's steepest slope of the energy against the polarisation, with the whole crystal turning over at once. Real crystals switch at far lower fields, by moving the walls between domains, if they don't break down first.", "Of four far references that were found, DFT was given only the two that a learned potential, PET-OMat, chose after relaxing each itself. No value here is the potential's.", "References were sought only in the crystal's primitive cell. An antipolar order that needs a larger cell wasn't tried, and could lie far lower, even below the crystal.", "The values leave out spin–orbit coupling.", "The remaining notes are on the crystal's structure and ground state.", "In a wide-gap oxide of Ti, V, Nb, Ta, Mo or W, the gap in r²SCAN is typically 0 to 15% below the measured edge of absorption, by our tests."], "caution": "Some of these results are doubtful; see the notes after them.", "structure": {"cell": {"a": 5.166, "c": 13.817}, "sites": [["Mg", "3a", 0, 0, 0], ["Zn", "3a", 0, 0, 0.2451], ["Zn", "3a", 0, 0, 0.709], ["W", "3a", 0, 0, 0.4974], ["O", "9b", 0.0178, 0.7167, 0.5931], ["O", "9b", 0.0376, 0.3449, 0.0958]], "relaxed_in": "r²SCAN", "starting_structure": "a calculated one from the Alexandria database"}, "values": {"spontaneous_polarisation_μC_per_cm2": 57.1, "switching_barrier_upper_bound_meV_per_atom": 9.3, "polar_well_depth_upper_bound_meV_per_atom": 9.3, "ideal_switching_field_upper_bound_MV_per_cm": 3.8, "its_components_along_the_axes_μC_per_cm2": {"c": -57.1}, "quanta_between_branches_μC_per_cm2": {"c": 208}, "shifts_along_the_polarisation_Å": {"Mg": 0.15, "Zn1": 0.58, "Zn2": 0.36, "W": 0.19, "O1": 0.02, "O2": -0.02}, "reference_band_gap_eV": 3.18, "reference_energy_above_the_crystal_meV_per_atom": 9.3, "reference_structure": {"space_group": "R-3", "cell": {"a": 5.19, "c": 13.65}, "sites": [["Mg", "3a", 0, 0, 0], ["Zn", "6c", 0, 0, 0.2761], ["W", "3b", 0, 0, 0.5], ["O", "18f", 0.0214, 0.309, 0.5833]]}}, "ground_state": {"method": "r²SCAN", "program": "dft", "energy_above_hull_meV_per_atom": 65, "magnetic_order": "none"}, "notes_on_the_results": {"notes": ["The path has a gap at every point that was calculated.", "The search went on to far references, which take a large shear, or a shift of over 1.2 Å for some atom or 0.56 Å as a root mean square. Their paths' values are printed only for comparison, since a real crystal may well not switch by so long a route.", "A far one, in space group R-3m, lies 478 meV per atom above the crystal. Its unrelaxed path's barrier is 478 meV per atom, and it carries 57.1 μC/cm².", "A far one, in space group P-1, lies 306 meV per atom above the crystal. Its unrelaxed path's barrier is 844 meV per atom, and it carries 12.2 μC/cm²."]}, "run_times": {"this_property": ["r²SCAN relaxation, 3 runs (10 atoms): from 8 s (98 k-points, 6 steps) to 14 s (196 k-points, 2 steps) on 4 vCPUs (AMD EPYC), summing to 32 s.", "r²SCAN relaxation, 3 runs (10 atoms): from 7 s (100 k-points, 3 steps) to 20 s (108 k-points, 19 steps) on 16 vCPUs (AMD EPYC), summing to 42 s.", "r²SCAN single point, 2 runs (10 atoms, 7×7×7 k-mesh): 10 s each on 4 vCPUs (AMD EPYC).", "r²SCAN single point with band energies, 7 runs (10 atoms): from 8 s (98 k-points, bands at 37 k-points) to 17 s (100 k-points, bands at 96 k-points) on 4 vCPUs (AMD EPYC), summing to 75 s.", "r²SCAN single point with band energies (10 atoms, 100 k-points, bands at 296 k-points): 12 s on 16 vCPUs (AMD EPYC).", "r²SCAN single point with Berry-phase polarisation, 17 runs (10 atoms): from 7 s (5×5×5 k-mesh) to 35 s (9×9×9 k-mesh) on 4 vCPUs (AMD EPYC), summing to 5.8 min.", "r²SCAN single point with Berry-phase polarisation, 9 runs (10 atoms, 7×7×7 k-mesh): 8 to 14 s each on 16 vCPUs (AMD EPYC), summing to 98 s.", "The learned potential PET-OMat, screening of polarisation-switching paths (10 atoms, 4 paths): 16 s on 4 vCPUs (Intel Xeon).", "Together these used 73 vCPU-minutes."]}}